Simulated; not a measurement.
{"formula": "SrTaSbO6", "space_group": "P-31c", "property": "electronic permittivity and Born charges", "method": {"name": "HSE06 perturbation theory, with the ions held, on the structure from r²SCAN", "program": "dft", "known_error": "In our tests of HSE06 on 19 crystals without moments, the electronic permittivity was typically 2% from the measured one, and at worst 35% too low."}, "notes": ["The indices and the reflectance, at normal incidence, hold well below the gap and above the vibrations, and the polarisability is by Clausius and Mossotti's relation. A single permittivity is a mean over directions, and the single index and the reflectance follow from the mean electronic permittivity. The principal indices are listed lowest first, and the birefringence is their spread.", "Tensors have x along a and y in the plane of a and b, and a Born tensor is that of the atom at its site's listed position, with a row for each direction of the field.", "The structure's stability wasn't tested in HSE06.", "The values leave out spin–orbit coupling.", "The remaining notes are on the crystal's structure and ground state.", "In a wide-gap oxide of Ti, V, Nb, Ta, Mo or W, the gap in r²SCAN is typically 0 to 15% below the measured edge of absorption, by our tests."], "values": {"electronic_permittivity": 3.4, "refractive_index": 1.85, "principal_refractive_indices": [1.682, 1.922, 1.922], "birefringence": 0.239, "reflectance_below_the_gap": 0.088, "electronic_polarisability_Å3_per_formula_unit": 13.9, "electronic_permittivity_tensor": [[3.69, 0, 0], [0, 3.69, 0], [0, 0, 2.83]], "born_charges_e": [{"site": "Sr", "mean": 2.69, "tensor": [[2.49, 0.08, 0], [-0.08, 2.49, 0], [0, 0, 3.11]]}, {"site": "Ta", "mean": 5.7, "tensor": [[6.66, 0, 0], [0, 6.66, 0], [0, 0, 3.78]]}, {"site": "Sb", "mean": 4.45, "tensor": [[5.34, 0, 0], [0, 5.34, 0], [0, 0, 2.65]]}, {"site": "O", "mean": -2.14, "tensor": [[-2.53, -0.78, -0.1], [-0.88, -2.29, -0.61], [0.02, -0.58, -1.59]]}]}, "structure": {"cell": {"a": 5.327, "c": 10.643}, "sites": [["Sr", "2b", 0, 0, 0], ["Ta", "2c", "1/3", "2/3", 0.25], ["Sb", "2d", "2/3", "1/3", 0.25], ["O", "12i", -0.0009, 0.3812, 0.1468]], "relaxed_in": "r²SCAN", "starting_structure": "a calculated one from the Alexandria database"}, "ground_state": {"method": "r²SCAN", "program": "dft", "energy_above_hull_meV_per_atom": 54, "magnetic_order": "none"}, "run_times": {"this_property": ["HSE06 single point (18 atoms, 12 k-points): 12 s on 16 vCPUs (Intel Xeon).", "HSE06 DFPT permittivity and Born charges with their ground state (18 atoms, 12 k-points, further k-points of its own for the field's response): 53 s on 16 vCPUs (Intel Xeon).", "Together these used 17 vCPU-minutes."]}}